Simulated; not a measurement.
{"formula": "La6N3S4Cl", "space_group": "Pnma", "property": "spin–orbit splittings at the band edges", "method": {"name": "r²SCAN with spin–orbit coupling", "program": "dft", "known_error": "In our tests on 11 semiconductors with no atom heavier than tellurium, r²SCAN's split-off energies were typically 5% under the measured ones (in Carrier and Wei, arXiv:cond-mat/0403409), while its gaps are usually too narrow, and its spin splittings have had only one test against measurement (Sakano et al., arXiv:1205.3005)."}, "notes": ["The bands, and so the gap, were made self-consistent with spin–orbit coupling, with no atom moved.", "The crystal has an inversion, which with time reversal keeps every level twofold, so no band's spins are split.", "Coordinates of k are in the reciprocal axes of the conventional cell.", "The remaining notes are on the crystal's structure and ground state.", "The gap in r²SCAN is typically 20 to 30% too narrow, by our tests."], "structure": {"cell": {"a": 11.902, "b": 4.117, "c": 27.238}, "sites": [["La", "4c", 0.0533, 0.25, 0.1905], ["La", "4c", 0.057, 0.25, 0.9257], ["La", "4c", 0.0909, 0.25, 0.4595], ["La", "4c", 0.1173, 0.25, 0.7055], ["La", "4c", 0.2609, 0.25, 0.3299], ["La", "4c", 0.2671, 0.25, 0.0648], ["N", "4c", 0.3868, 0.25, 0.2608], ["N", "4c", 0.4032, 0.25, 0.0108], ["N", "4c", 0.4361, 0.25, 0.3746], ["S", "4c", 0.2857, 0.25, 0.8961], ["S", "4c", 0.3204, 0.25, 0.6391], ["S", "4c", 0.3531, 0.25, 0.5051], ["S", "4c", 0.4557, 0.25, 0.1359], ["Cl", "4c", 0.367, 0.25, 0.7663]], "relaxed_in": "r²SCAN", "starting_structure": "a calculated one from the Materials Project"}, "values": {"r²SCAN_gap_without_the_coupling_eV": 1.48, "r²SCAN_gap_with_the_coupling_eV": 1.47, "valence_top_at": "near k = (0, 0.46, 0)", "conduction_bottom_at": "Γ", "valence_spin_splitting_meV": 0, "valence_spin_splitting_coefficient_α_eV_Å": 0, "conduction_spin_splitting_meV": 0, "conduction_spin_splitting_coefficient_α_eV_Å": 0}, "ground_state": {"method": "r²SCAN", "program": "dft", "energy_above_hull_meV_per_atom": 62, "magnetic_order": "none"}, "notes_on_the_results": {"notes": ["Without the coupling, neither edge is a threefold level that lies clear of the other bands, so no split-off energy is given.", "The remaining notes are on the crystal's structure and ground state.", "The crystal lies 62 meV per atom above another structure of this formula, one built by analogy with a form of La₆N₃S₄Br, in space group Pnma too but with its atoms arranged differently."]}, "run_times": {"this_property": ["r²SCAN+SOC single point with band energies (56 atoms, 10 k-points, with a search for the band edges over many further k-points): 2.1 min on 16 vCPUs (AMD EPYC)."]}}